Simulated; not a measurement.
{"formula": "Sr4PCl5", "space_group": "Immm", "property": "effective masses", "method": {"name": "r²SCAN+rVV10 without spin–orbit coupling or phonons, as the bare bands' conductivity masses, averaged over each edge's carriers at 300 K", "program": "The DFT code and BoltzTraP2 26.3.1", "known_error": "In our tests against HSE06 with spin–orbit coupling, r²SCAN's mean masses were 8% off for the electrons of 12 semiconductors and 13% off for the holes of nine, which were mostly too light."}, "notes": ["A carrier's mass is the harmonic mean over directions.", "The distance to the next band is the least at one k-point, among the states within 0.1 eV of the edge.", "The remaining notes are on the crystal's structure and ground state.", "The gap of a halide in r²SCAN+rVV10 is typically 25 to 35% too narrow, by our tests."], "caution": "The crystal's structure or ground state is in some doubt; see the notes after the results.", "structure": {"cell": {"a": 4.444, "b": 7.999, "c": 16.793}, "sites": [["Sr", "4g", 0, 0.2534, 0], ["Sr", "4i", 0, 0, 0.3168], ["P", "2c", 0.5, 0.5, 0], ["Cl", "2b", 0, 0.5, 0.5], ["Cl", "8l", 0, 0.2508, 0.1729]], "relaxed_in": "r²SCAN+rVV10", "starting_structure": "a calculated one from the Alexandria database"}, "values": {"electron_mass_mₑ": 0.52, "electron_masses_by_direction_mₑ": {"along a": 0.31, "along b": 0.42, "along c": 6.2}, "electron_density_of_states_mass_mₑ": 0.78, "effective_density_of_conduction_states_at_300_K_per_cm3": 1.7e+19, "conduction_bottom_at": "Γ", "distance_to_the_next_conduction_band_eV": 0.63, "hole_mass_mₑ": 1.3, "hole_masses_by_direction_mₑ": {"along a": 0.48, "along b": 3.6, "along c": 39}, "hole_density_of_states_mass_mₑ": 2.3, "effective_density_of_valence_states_at_300_K_per_cm3": 9e+19, "valence_top_at": "Γ", "distance_to_the_next_valence_band_eV": 0.16}, "ground_state": {"method": "r²SCAN+rVV10", "program": "dft", "energy_above_hull_meV_per_atom": 28, "magnetic_order": "none"}, "notes_on_the_results": {"notes": ["The remaining notes are on the crystal's structure and ground state.", "The crystal's relaxation moved far from the starting structure.", "The crystal's relaxation began in space group C2/m with 10 atoms in the primitive cell, and ended within 0.03 Å of the higher symmetry of space group Immm."]}, "run_times": {"this_property": ["r²SCAN+rVV10 single point with band energies, 6 runs (10 atoms, 36 k-points): from 7 s (bands at 118 k-points) to 14 s (bands at 320 k-points) on 16 vCPUs, summing to 61 s.", "BoltzTraP2, band interpolation and Boltzmann transport (10 atoms, 3 bands, 684 irreducible k-points): 29 s on 4 vCPUs (Intel Xeon).", "Together these used 18 vCPU-minutes."]}}